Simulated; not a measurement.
{"formula": "VFeO3", "space_group": "R-3c", "property": "random alloy", "of": {"alloy": "(V1-xFex)2O3", "x": 0.5}, "method": {"name": "r²SCAN+U (U = 1 eV on V and 2.5 eV on Fe) on a special quasirandom cell of 60 atoms, at 0 K and without the entropy of mixing; the gap is HSE06's without spin–orbit coupling, from that cell's highest filled level to its lowest empty one", "program": "The DFT code, and icet 4.0 for the arrangement", "known_error": "In our tests on 44 magnetic insulators of 3d metals, HSE06 missed the measured gap, mostly an edge of absorption, by 0.7 eV on average, and was usually too wide."}, "notes": ["The gap is that of one small arrangement, whose outermost levels may lie on a few atoms, so it can differ in a larger cell.", "r²SCAN+U can choose the wrong magnetic order for an end member, or give one to a crystal that really has none.", "The distances are means over each shared site's 6 nearest atoms.", "The formation energy is relative to V's fitted energy, Fe's fitted energy and O₂'s fitted energy."], "values": {"band_gap_eV": 2.08, "mixing_energy_meV_per_atom": 7.5, "interaction_parameter_eV_per_shared_site": 0.075, "formation_energy_eV_per_atom": -2.102, "net_spin_moment_μB_per_atom": 0.0, "mean_sizes_of_spin_moments_in_atomic_spheres_μB": {"V": 1.42, "Fe": 3.87, "O": 0.07}, "density_g_per_cm3": 5.06, "volume_Å3_per_atom": 10.15, "volume_above_vegards_law_percent": 0.1, "mean_nearest_neighbour_distances_Å": {"V–O": 2.02, "Fe–O": 2.04}}, "structure": {"cell": {"a": 5.053, "c": 13.775}, "sites": [[{"V": 0.5, "Fe": 0.5}, "12c", 0, 0, 0.1466], ["O", "18e", 0.3043, 0, 0.25]], "relaxed_in": "r²SCAN+U", "starting_structure": "one between the relaxed V2O3 and Fe2O3, both begun in the structure of V2O3, which is a measured one from the Crystallography Open Database"}, "ground_state": {"method": "r²SCAN+U", "program": "dft", "energy_above_hull_meV_per_atom": 16}, "notes_on_the_results": {"notes": ["Among measured and predicted phases the hull is of FeVO3 (R-3), and lies 8 meV per atom below the end members in this structure, from which the mixing energy is taken.", "The cell's spins were started in the antiferromagnetic order that was found for Fe2O3, with its ions' orbitals filled as in the end members. No other start was tried, so a lower state may exist, and a real alloy's spins may be disordered. The mixing energy is taken from each end member's own lowest state, which for V2O3 is antiferromagnetic.", "The search for the arrangement kept half of the Fe atoms on the sites of each direction of spin, as a random alloy has them on average. The cell is partly ordered, since its pairs' correlations miss a random alloy's by up to 0.67, so its mixing energy may differ from a random alloy's.", "The structure is the supercell's average, in V2O3's symmetry, and the atoms lie up to 0.06 Å from its sites. A learned potential took the relaxation's first steps, and DFT finished it.", "The crystal lies 16 meV per atom above another structure of this formula, one built by analogy with a form of FeCrO₃, in space group R-3. That structure has a formation energy of −2.118 eV per atom and 10.1 Å³ per atom, and is listed with 10 atoms in its primitive cell. On its own mesh of k-points, that structure's gap is 0.6 eV in r²SCAN+U (a full calculation may find another magnetic order, and a gap that differs by about 1 eV)."]}, "run_times": {"this_property": ["r²SCAN+U single point, 29 runs: from 5 s (10 atoms, 320 k-points, light settings) to 29 s (20 atoms, 48 k-points, spin-polarised, light settings) on 4 vCPUs, summing to 8.1 min.", "r²SCAN+U single point, 41 runs (spin-polarised): from 6 s (20 atoms, 200 k-points, light settings) to 6.3 min (60 atoms, 72 k-points) on 16 vCPUs, summing to 15 min.", "r²SCAN+U search for the lowest filling of the orbitals, 4 runs (spin-polarised, light settings): from 11 s to 5.6 min (both of those: 20 atoms, 18 k-points) on 4 vCPUs, summing to 7.2 min.", "r²SCAN+U relaxation (10 atoms, 432 k-points, spin-polarised, 5 steps): 16 s on 4 vCPUs (Intel Xeon 6975P-C).", "r²SCAN+U relaxation, 11 runs (spin-polarised): from 11 s (20 atoms, 90 k-points, 2 steps) to 9.2 min (60 atoms, 36 k-points, 5 steps) on 16 vCPUs, summing to 13 min.", "r²SCAN+U single point with band energies, 10 runs (spin-polarised): from 7 s (20 atoms, 200 k-points, bands at 8 k-points) to 19 min (60 atoms, 72 k-points, bands at 144 k-points) on 16 vCPUs, summing to 32 min.", "The learned potential PET-OMat, first guess at the structure, which DFT may not use (20 atoms): 15 s on 4 vCPUs (AMD EPYC).", "The learned potential PET-OMat, relaxations of the shaken end members, with the choice of their supercell (60 atoms): 30 s on 4 vCPUs (Intel Xeon).", "icet and the learned potential PET-OMat, search for a special quasirandom structure, and its relaxation to start DFT from, 2 runs (60 atoms): 34 to 36 s each on 4 vCPUs.", "HSE06 single point with band energies (60 atoms, 12 k-points, bands at 1 k-point, spin-polarised): 3.1 min on 32 vCPUs (Intel Xeon).", "Together these used 19 vCPU-hours.", "Its runs, timed or not, include those on its pure end members."]}}